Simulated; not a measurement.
{"formula": "Mg3(AsO4)2", "space_group": "I-4", "property": "spin–orbit splittings at the band edges", "method": {"name": "r²SCAN with spin–orbit coupling", "program": "dft", "known_error": "In our tests on 11 semiconductors with no atom heavier than tellurium, r²SCAN's split-off energies were typically 5% under the measured ones (in Carrier and Wei, arXiv:cond-mat/0403409), while its gaps are usually too narrow, and its spin splittings have had only one test against measurement (Sakano et al., arXiv:1205.3005)."}, "notes": ["The bands, and so the gap, were made self-consistent with spin–orbit coupling, with no atom moved.", "Coordinates of k are in the reciprocal axes of the conventional cell.", "The remaining notes are on the crystal's structure and ground state.", "The gap in r²SCAN is typically 20 to 30% too narrow, by our tests."], "caution": "The crystal's structure or ground state is in some doubt; see the notes after the results.", "structure": {"cell": {"a": 6.799, "c": 18.843}, "sites": [["Mg", "2a", 0, 0, 0], ["Mg", "4e", 0, 0, 0.2712], ["Mg", "4f", 0, 0.5, 0.0224], ["Mg", "8g", 0.2437, 0.247, 0.374], ["As", "2b", 0, 0, 0.5], ["As", "2c", 0, 0.5, 0.25], ["As", "8g", 0.1541, 0.7519, 0.8744], ["O", "8g", 0.0064, 0.2769, 0.9456], ["O", "8g", 0.0101, 0.2034, 0.8096], ["O", "8g", 0.0414, 0.2705, 0.0976], ["O", "8g", 0.0479, 0.2191, 0.644], ["O", "8g", 0.051, 0.2923, 0.2951], ["O", "8g", 0.0598, 0.2096, 0.4569]], "relaxed_in": "r²SCAN", "starting_structure": "a calculated one from the Materials Project"}, "values": {"r²SCAN_gap_without_the_coupling_eV": 4.22, "r²SCAN_gap_with_the_coupling_eV": 4.22, "valence_top_at": "near k = (0.47, 0.5, 0.14)", "conduction_bottom_at": "Γ", "valence_spin_splitting_meV": 0, "valence_spin_splitting_coefficient_α_eV_Å": "under 0.05", "conduction_spin_splitting_meV": 0, "conduction_spin_splitting_coefficient_α_eV_Å": "under 0.05"}, "ground_state": {"method": "r²SCAN", "program": "dft", "energy_above_hull_meV_per_atom": 0, "magnetic_order": "none"}, "notes_on_the_results": {"notes": ["Without the coupling, neither edge is a threefold level that lies clear of the other bands, so no split-off energy is given.", "Spins at the valence edge: the band's two branches lie within 1 meV of each other. Near the zone-boundary point k = (0.5, 0.5, 0) they have no splitting that is linear in k, or one with a coefficient under 0.05 eV Å. The fit gives about 0.012, which is too small to be resolved here.", "Spins at the conduction edge: the band's two branches lie within 1 meV of each other. Near Γ they have no splitting that is linear in k, or one with a coefficient under 0.05 eV Å.", "The remaining notes are on the crystal's structure and ground state.", "Only estimates put some other structures of this formula higher, so one may still be lower. They rest partly on a stored DFT result in the DFT code's r²SCAN+D3, shifted by a fit to the scale of the DFT code's r²SCAN, and partly on structures that a learned potential relaxed, and DFT didn't."]}, "run_times": {"this_property": ["r²SCAN+SOC single point with band energies (39 atoms, 32 k-points, with a search for the band edges over many further k-points): 3.3 min on 16 vCPUs (Intel Xeon)."]}}